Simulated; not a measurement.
{"formula": "MnAl2Te4", "space_group": "Fd-3m", "property": "band gap", "method": {"name": "HSE06, without phonons or spin–orbit coupling, but for the values that name the coupling", "program": "dft", "known_error": "In our tests on eight chalcogenides of divalent manganese, HSE06 missed the measured gap by 0.3 eV on average, and was about 1 eV too narrow in the one oxide."}, "notes": ["Whether the gap is direct is judged in the zone of the magnetic cell, which is twice as large as the crystal's primitive cell and folds its bands.", "HSE06 can hold up moments and open a false gap in a compound that is really a metal, as many with one d electron or a mixed valence are.", "That is with the moments along c, and is only an estimate, since a magnet's band edges may be other states in the two methods.", "The remaining notes are on the crystal's structure and ground state.", "r²SCAN+rVV10 can choose the wrong magnetic order, or give one to a crystal that really has none."], "caution": "The crystal's structure or ground state is in some doubt; see the notes after the results.", "structure": {"origin_choice": 2, "cell": {"a": 11.609}, "sites": [["Mn", "8a", 0.125, 0.125, 0.125], ["Al", "16d", 0.5, 0.5, 0.5], ["Te", "32e", 0.2593, 0.2593, 0.2593]], "relaxed_in": "r²SCAN+rVV10", "starting_structure": "a guess, made by putting other elements into another crystal's structure, and relaxing or resizing it with learned potentials"}, "values": {"band_gap_eV": 0.88, "gap_type": "indirect", "least_direct_gap_eV": 1.21, "band_gap_with_spin_orbit_eV": 0.83}, "ground_state": {"method": "r²SCAN+rVV10", "program": "dft", "energy_above_hull_meV_per_atom": 61, "band_gap_eV": 0.49, "band_gap_with_spin_orbit_eV": 0.44, "magnetic_order": "antiferromagnetic"}, "notes_on_the_results": {"notes": ["The gap with spin–orbit coupling is HSE06's, less the 0.05 eV that the coupling takes from the gap in r²SCAN+rVV10 on this structure.", "The remaining notes are on the crystal's structure and ground state.", "The crystal lies 61 meV per atom above another structure of this formula, one built by analogy with a form of MnIn₂Te₄, in space group I-4.", "Another structure of this formula, one from the Materials Project in space group I-42m, lies 51 meV per atom below the crystal."]}, "run_times": {"this_property": ["HSE06 single point with band energies (28 atoms, 8 k-points, bands at 4 k-points, spin-polarised): 75 s on 32 vCPUs (Intel Xeon).", "PBEsol+U single point (28 atoms, 4 k-points, spin-polarised): 17 s on 4 vCPUs (Intel Xeon).", "HSE06 single point (28 atoms, 8 k-points, spin-polarised): 36 s on 32 vCPUs (Intel Xeon).", "Together these used 60 vCPU-minutes."]}}